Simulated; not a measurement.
{"material": "amorphous Ge₃₂As₁₂Se₂₈Te₂₈", "nominal_atomic_percent": {"As": 12.0, "Ge": 32.0, "Se": 28.0, "Te": 28.0}, "how_its_cells_were_made": "A learned potential (a NEP) cooled 6 melts of about 100 atoms (starting temperature 1200 K) at 0.7 K/ps, under 0.3 GPa, and another, PET-MAD, annealed them. VASP, in r²SCAN+rVV10 without spin, then relaxed each glass's atoms and volume at 0 K. The melts were cooled under a load, which was chosen to bring six trial glasses near their measured densities. So fast a quench leaves more disorder than a real glass has, and the composition may really crystallise or unmix.", "cell": "Number 1 of 6. One cell's values scatter about the glass's.", "atoms_in_the_cell": {"As": 12, "Ge": 32, "Se": 28, "Te": 28}, "structure": {"method": "A learned potential's quench, last relaxed in r²SCAN+rVV10 by our DFT code.", "cubic_cell_side_angstrom": 14.586, "positions_angstrom": {"As": [[5.99, 3.57, 7.84], [11.27, 7.65, 0.49], [11.61, 1.77, 5.86], [0.5, 3.78, 10.75], [10.43, 0.94, 3.86], [12.08, 2.45, 1.0], [9.36, 2.93, 11.59], [3.55, 3.93, 8.23], [1.17, 9.76, 10.8], [2.16, 9.35, 13.1], [10.42, 3.18, 2.76], [3.21, 10.97, 10.03]], "Ge": [[1.88, 4.52, 3.04], [1.35, 12.74, 2.14], [9.75, 9.58, 0.6], [13.21, 11.75, 4.05], [6.35, 13.04, 7.3], [14.38, 13.81, 11.32], [4.67, 2.2, 0.38], [3.72, 5.34, 1.65], [14.3, 1.54, 4.81], [10.04, 6.26, 13.24], [11.79, 10.3, 10.05], [0.9, 6.02, 14.2], [5.55, 12.12, 4.07], [8.06, 3.33, 13.71], [6.45, 5.7, 9.02], [8.51, 14.07, 6.71], [13.9, 7.15, 8.68], [5.68, 6.94, 5.74], [10.43, 0.84, 0.03], [10.21, 11.64, 13.81], [6.94, 10.42, 5.24], [9.54, 2.65, 7.14], [13.21, 2.29, 11.38], [3.56, 7.37, 4.64], [3.38, 14.42, 9.43], [8.47, 8.57, 10.36], [8.89, 11.58, 4.25], [2.09, 0.73, 1.48], [13.0, 8.69, 6.9], [11.39, 8.38, 4.05], [6.75, 10.45, 13.19], [3.3, 12.28, 12.18]], "Se": [[9.45, 0.55, 8.55], [1.41, 11.63, 13.49], [10.68, 8.36, 6.3], [5.3, 7.52, 7.97], [10.68, 13.25, 0.94], [11.5, 3.92, 12.11], [6.45, 10.67, 7.54], [2.91, 0.04, 11.79], [10.62, 10.46, 2.87], [13.89, 0.84, 13.13], [4.89, 11.76, 13.89], [10.26, 12.7, 5.85], [9.62, 8.6, 12.44], [4.08, 7.57, 2.34], [7.35, 8.21, 4.58], [5.55, 3.84, 1.89], [2.41, 2.58, 14.44], [7.95, 5.59, 14.43], [4.49, 0.06, 1.31], [14.42, 5.69, 12.1], [8.25, 12.22, 12.61], [8.45, 1.86, 1.01], [6.04, 2.18, 13.01], [4.69, 13.63, 5.71], [3.27, 5.86, 13.96], [2.03, 12.6, 8.7], [1.96, 5.69, 5.14], [13.87, 11.52, 1.71]], "Te": [[13.23, 0.68, 9.35], [9.95, 0.47, 12.09], [7.98, 1.48, 5.1], [8.97, 6.25, 9.23], [12.38, 11.63, 12.29], [0.11, 8.47, 14.45], [5.16, 5.76, 11.27], [3.45, 10.92, 3.04], [9.41, 10.63, 9.07], [13.98, 8.88, 4.43], [14.31, 4.93, 1.7], [12.26, 4.02, 4.65], [13.21, 0.6, 2.51], [13.36, 11.02, 8.08], [2.58, 1.58, 7.67], [0.8, 13.36, 4.77], [6.0, 9.03, 11.1], [4.28, 3.2, 10.65], [13.82, 4.52, 8.49], [2.77, 9.74, 5.46], [5.91, 13.96, 9.68], [6.55, 4.56, 5.47], [10.29, 6.52, 2.6], [7.19, 9.2, 0.86], [7.5, 13.09, 2.63], [12.23, 7.79, 10.56], [2.39, 2.12, 3.82], [1.78, 7.82, 9.12]]}}, "density": {"method": "The volume that VASP's r²SCAN+rVV10 gave after the learned potential's quench.", "known_error": "It was about 4% under the measured density in 32 chalcogenide glasses and films.", "g_per_cm3": 4.82}, "thermal_conductivity": {"method": "Calculated by the harmonic theory of Allen and Feldman, in r²SCAN+rVV10 without spin, by our plane-wave PAW DFT code. That relaxed the cell's atoms again at its volume, to 0.003 eV/Å, and found its force constants by perturbation theory, at 300 eV and Γ. They were interpolated to 4×4×4 wavevectors, with the long-ranged forces of the Born charges. A mode's diffusivity sums its couplings to the others by the heat flux, and we gave that sum's delta function a Gaussian's standard deviation of 0.36 meV, which is four spacings of the lower half of the modes. The modes have Bose–Einstein statistics, and the structure is frozen at every temperature. Anharmonicity, the long free paths of sound waves, any electrons' heat and a film's interfaces are left out.", "known_error": "It usually reads low, and it failed its check on changes. For about 35 chalcogenide glasses and films at room temperature, it gave a median of about 0.75 of the measured value, and 0.6 to 1.15 for eight in ten. Most bulk selenides read about 0.7, as did Ge₂Sb₂Te₅, the best-measured film, while one laboratory's films and two Te-rich glasses mostly read high. It followed the changes among bulk Ge–Ga–Se glasses, but among like tellurides it did worse than assuming none. Other temperatures are unchecked, and many such glasses soften or crystallise below 600 K.", "at_300_k_w_per_m_k": 0.138, "along_x_y_and_z_at_300_k_w_per_m_k": [0.132, 0.159, 0.122], "by_temperature_w_per_m_k": {"100 K": 0.126, "150 K": 0.133, "200 K": 0.135, "250 K": 0.137, "300 K": 0.138, "400 K": 0.138, "500 K": 0.139, "600 K": 0.139}}, "dielectric_response": {"method": "Perturbation theory in r²SCAN+rVV10 by our DFT code, on one shifted k-point, with the ions' part from the harmonic modes at Γ. One soft mode can dominate that part in a cell.", "known_error": "These weren't checked against measurements, and defect levels in a quenched cell's gap can inflate them. In 99 chalcogenide cells the electronic constant was a median 6% above that of a method in VASP, and the static one 9%. In this cell, the program warned that the k-points may be too few for this response.", "electronic_dielectric_constant": 10.6, "static_dielectric_constant": 16.1, "mean_born_charges_e": {"As": 0.46, "Ge": 2.07, "Se": -1.67, "Te": -0.89}}, "run_times": ["r²SCAN+rVV10 relaxation, perturbation theory with a field and Allen–Feldman sums in our DFT code (100 atoms): 1,276 s on 16 vCPUs (AMD EPYC)."]}